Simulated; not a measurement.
{"formula": "CdSc2S4", "space_group": "Fd-3m", "property": "relaxed structure and ground state", "method": {"name": "revPBE", "program": "dft", "in_general": "The crystal is relaxed with density functional theory in a plane-wave PAW code, using revPBE, a GGA functional, with spin. DFT starts from a learned potential's guess (PET-MAD or PET-OMat) where that lies near the starting structure, and from the starting structure too where the guess goes far. A few collinear magnetic orders are tried wherever a moment survives, and the relaxation keeps the starting symmetry unless such an order lowers it. All this is at 0 K, for perfectly ordered crystals, without zero-point energy, spin–orbit coupling, a Hubbard U or long-range dispersion forces."}, "values": {"volume_Å3_per_atom": 23.18, "density_g_per_cm3": 3.38, "formation_energy_eV_per_atom": -1.527, "band_gap_eV": 1.05, "least_direct_gap_eV": 1.05, "magnetic_order": "none"}, "structure": {"origin_choice": 2, "cell": {"a": 10.909}, "sites": [["Cd", "8a", 0.125, 0.125, 0.125], ["Sc", "16d", 0.5, 0.5, 0.5], ["S", "32e", 0.2609, 0.2609, 0.2609]], "relaxed_in": "revPBE", "starting_structure": "a calculated one from the Materials Project", "before_relaxation": {"space_group": "Fd-3m", "origin_choice": 2, "cell": {"a": 10.79}, "sites": [["Cd", "8a", 0.125, 0.125, 0.125], ["Sc", "16d", 0.5, 0.5, 0.5], ["S", "32e", 0.2603, 0.2603, 0.2603]]}}, "notes_on_the_results": {"notes": ["Relaxed CdSc₂S₄: space group Fd-3m, 14 atoms in the primitive cell, 23.18 Å³ per atom, 3.38 g/cm³", "Neighbours: Cd has 4 S at 2.57 Å [CdS₄ tetrahedron]. Sc has 6 S at 2.61 Å [ScS₆ octahedron, angles 85 to 95°]. S has 1 Cd at 2.57 Å and 3 Sc at 2.61 Å. The shortest Sc–Sc distance is 3.86 Å.", "Formation energy: −1.527 eV per atom, from hcp Cd (space group P6_3/mmc), hcp Sc (space group P6_3/mmc, ferromagnetic in revPBE, unlike the real metal) and orthorhombic S₈ (space group Fddd).", "Magnetism: no moments survive from a start with parallel spins.", "Band gap (revPBE): 1.05 eV, direct, at Γ."]}, "run_times": {"this_calculation": ["revPBE single point, 2 runs (14 atoms): 5 s (3×3×3 k-mesh, spin-polarised) and 7 s (5×5×5 k-mesh) on 4 vCPUs (AMD EPYC).", "revPBE relaxation (14 atoms, 3×3×3 k-mesh, 5 steps): 12 s on 4 vCPUs (AMD EPYC).", "revPBE single point with band energies, 2 runs (14 atoms, 3×3×3 k-mesh): 5 s (bands at 2 k-points) and 12 s (bands at 20 k-points) on 4 vCPUs (AMD EPYC).", "Together these used 2.7 vCPU-minutes."]}}